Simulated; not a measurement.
{"formula": "CsHBr2", "space_group": "I4/mcm", "property": "spin–orbit splittings at the band edges", "method": {"name": "r²SCAN with spin–orbit coupling", "program": "dft", "known_error": "In our tests on 11 semiconductors with no atom heavier than tellurium, r²SCAN's split-off energies were typically 5% under the measured ones (in Carrier and Wei, arXiv:cond-mat/0403409), while its gaps are usually too narrow, and its spin splittings have had only one test against measurement (Sakano et al., arXiv:1205.3005)."}, "notes": ["The bands, and so the gap, were made self-consistent with spin–orbit coupling, with no atom moved.", "The crystal has an inversion, which with time reversal keeps every level twofold, so no band's spins are split.", "The remaining notes are on the crystal's structure and ground state.", "The gap of a halide in r²SCAN+rVV10 is typically 25 to 35% too narrow, by our tests."], "caution": "The crystal's structure or ground state is in some doubt; see the notes after the results.", "values": {"r²SCAN_gap_without_the_coupling_eV": 5.36, "r²SCAN_gap_with_the_coupling_eV": 5.19, "valence_top_at": "Γ", "conduction_bottom_at": "Γ", "valence_spin_splitting_meV": 0, "valence_spin_splitting_coefficient_α_eV_Å": 0, "conduction_spin_splitting_meV": 0, "conduction_spin_splitting_coefficient_α_eV_Å": 0}, "structure": {"cell": {"a": 7.672, "c": 9.067}, "sites": [["Cs", "4a", 0, 0, 0.25], ["H", "4d", 0, 0.5, 0], ["Br", "8h", 0.1569, 0.6569, 0]], "relaxed_in": "r²SCAN+rVV10", "starting_structure": "a calculated one, made by putting other elements into a structure from the Materials Project or the Crystallography Open Database and relaxing it with the learned potential PET-OMat"}, "ground_state": {"method": "r²SCAN+rVV10", "program": "dft", "energy_above_hull_meV_per_atom": 5, "magnetic_order": "none"}, "notes_on_the_results": {"notes": ["Without the coupling, neither edge is a threefold level that lies clear of the other bands, so no split-off energy is given.", "The remaining notes are on the crystal's structure and ground state.", "The crystal lies 5 meV per atom above another structure of this formula, one from our own calculations in space group Pnma."]}, "run_times": {"this_property": ["r²SCAN single point, 2 runs (8 atoms): 5 s (45 k-points) and 6 s (144 k-points) on 4 vCPUs (Intel Xeon).", "r²SCAN single point with band energies, 2 runs (8 atoms, 45 k-points): 5 s (bands at 4 k-points) and 7 s (bands at 37 k-points) on 4 vCPUs (AMD EPYC).", "r²SCAN+SOC single point with band energies (8 atoms, 45 k-points, with a search for the band edges over many further k-points): 4 s on 16 vCPUs (AMD EPYC).", "Together these used 2.6 vCPU-minutes."]}}